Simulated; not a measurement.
{"formula": "Sc12Co6Sb", "space_group": "Im-3", "property": "plasma frequency and Fermi velocity", "method": {"name": "r²SCAN", "program": "The DFT code and BoltzTraP2 26.3.1", "known_error": "In our tests on 28 metals, its plasma frequencies missed the measured ones by 13% in the median and were mostly too high, most of all in the magnets Fe and FeSn, at 1.7 and 2.6 times the measured."}, "notes": ["BoltzTraP2 interpolated the bands from 647 irreducible k-points. The sums over the Fermi surface are at 300 K, without spin–orbit coupling. The plasma frequency is Drude's, unscreened. All electrons are taken to have one mean free path λ, which isn't calculated. Correlations that make electrons heavier are left out.", "These are the figures of the magnetic order that is given, and can change much with that order.", "The remaining notes are on the crystal's structure and ground state.", "r²SCAN puts the magnetic metals Cr, Fe and Co too low in energy beside many of their compounds, so one that has been made can seem unstable, most of all where that element is among its competing phases."], "caution": "The crystal's structure or ground state is in some doubt; see the notes after the results.", "structure": {"cell": {"a": 8.984}, "sites": [["Sc", "24g", 0, 0.1996, 0.2981], ["Co", "12e", 0.1189, 0, 0.5], ["Sb", "2a", 0, 0, 0]], "relaxed_in": "r²SCAN", "starting_structure": "a calculated one from the Alexandria database"}, "values": {"plasma_frequency_eV": 1.48, "rms_fermi_velocity_1e5_m_per_s": 1.82, "resistivity_times_mean_free_path_1e-16_ohm_m2": 45.0, "spin_polarisation_of_current_percent": 64}, "ground_state": {"method": "r²SCAN", "program": "dft", "energy_above_hull_meV_per_atom": 42, "magnetic_order": "ferrimagnetic", "kind_of_order_is_decided_in_this_method": false}, "notes_on_the_results": {"notes": ["The mean plasma frequency is 1.34 eV for the majority spin and 0.62 eV for the minority spin, which add in squares. In these sums the two spins have 0.39 and 0.09 states per eV and atom, with root-mean-square velocities of 1.82 and 1.81 × 10⁵ m/s. With one relaxation time, the current's spin polarisation is 64%, in favour of the majority spin.", "The remaining notes are on the crystal's structure and ground state.", "The magnetic order is undecided, since the lowest states are too close to rank with confidence. DFT often gives a metal weak moments that the real one lacks, so this one's may not be real."]}, "run_times": {"this_property": ["r²SCAN single point with band energies, 10 runs (19 atoms, 256 k-points, spin-polarised): from 34 s (bands at 45 k-points) to 4.0 min (bands at 320 k-points) on 16 vCPUs, summing to 18 min.", "BoltzTraP2, band interpolation and Boltzmann transport, 5 runs (19 atoms, 18 bands): from 5 s (18 irreducible k-points) to 10 s (647 irreducible k-points) on 4 vCPUs (AMD EPYC), summing to 33 s.", "Together these used 4.8 vCPU-hours."]}}